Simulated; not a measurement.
{"formula": "Ti4MnCo3", "space_group": "P4/mmm", "property": "Bader charges", "method": {"name": "r²SCAN, with Bader's analysis of the density", "program": "our DFT code", "known_error": "In our tests on over 100 crystals, our DFT code's and VASP's mean charges of an element differed by 0.01 e in the median, and by about 0.3 e at most, in perchlorates, where our DFT code's match a calculation with all the electrons."}, "notes": ["Sites are numbered by element in the order of the structure's list, and are given only where an element's atoms differ by 0.05 e or more.", "A Bader charge is not an oxidation state: in a salt it's usually smaller, and in an alloy it also counts how the atoms share the space.", "Our own script averages the atoms' charges, and gives any maximum of the density on a bond between two like atoms of a non-metal or metalloid to those atoms.", "Electrons between the atoms, as in an electride, count as an atom's unless the density has a maximum there.", "The remaining notes are on the crystal's structure and ground state.", "r²SCAN can give a metal moments that are too large, or that the real one lacks, and can choose the wrong order."], "values": {"mean_charges_e": {"Ti": 1.28, "Mn": -1.24, "Co": -1.29}, "charges_of_unlike_sites_e": {"Ti1": 1.23, "Ti2": 1.33}, "mean_basin_volumes_Å3": {"Ti": 9.8, "Mn": 16.2, "Co": 16.7}}, "structure": {"cell": {"a": 2.974, "c": 11.937}, "sites": [["Ti", "2g", 0, 0, 0.12], ["Ti", "2g", 0, 0, 0.3734], ["Mn", "1c", 0.5, 0.5, 0], ["Co", "1d", 0.5, 0.5, 0.5], ["Co", "2h", 0.5, 0.5, 0.251]], "relaxed_in": "r²SCAN", "starting_structure": "a calculated one from the Alexandria database"}, "ground_state": {"method": "r²SCAN", "program": "our DFT code", "energy_above_hull_meV_per_atom": 0, "magnetic_order": "ferromagnetic"}, "run_times": {"this_property": ["Our DFT code, r²SCAN single point with Bader charges (8 atoms, 864 k-points, spin-polarised): 1.8 min on 4 vCPUs (AMD EPYC)."]}}